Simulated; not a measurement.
{"formula": "Y2IrSi3", "space_group": "P6_3/mmc", "property": "optical response and colour of a metal", "method": {"name": "r²SCAN", "program": "dft", "known_error": "In our tests on 21 metals, its reflectance near 633 nm missed the measured one by 4 percentage points in the median, but by 19 to 28 in copper, TiN and AuAl₂, and in an earlier test by 38 in VN."}, "notes": ["The spectrum is that of independent particles, without local fields or spin–orbit coupling. The free electrons' damping isn't calculated, but taken as 0.1 eV. The transitions between bands are smeared by 0.1 eV, and their lifetimes, which would smooth peaks and dips, are left out.", "A reflectance is a flat surface's at normal incidence, and the colour is that of its mirror reflection in daylight. They and ε are means over polarisations. The film is free-standing and has that mean ε, and the sunlight is AM1.5G. The sphere is far smaller than the wavelength, and a value for a range is a mean over photon energy.", "The lowest plasmon is taken as the first energy at which ε₁ rises through zero with an ε₂ under 2, or under 5 if that zero is sharp. The strongest peak of energy loss can lie far higher. Over 8 eV ε₁ often grazes zero, so the plasmon can be many eV wide, and another zero could have counted. Its energy hasn't been tested against measurement."], "structure": {"cell": {"a": 8.138, "c": 7.995}, "sites": [["Y", "2b", 0, 0, 0.25], ["Y", "6h", 0.4917, 0.9834, 0.25], ["Ir", "4f", "1/3", "2/3", 0.5273], ["Si", "12k", 0.167, 0.334, 0.5013]], "relaxed_in": "r²SCAN", "starting_structure": "a guess, made by putting other elements into another crystal's structure, and relaxing or resizing it with learned potentials"}, "values": {"unscreened_plasma_energy_of_free_electrons_eV": 2.8, "polarisation_of_plasmon_and_onset": "none, as they are those of the mean ε", "lowest_plasmon_eV": 16.77, "interband_onset_eV": null, "reflectance_percent": {"450 nm": 49, "550 nm": 46, "633 nm": 47, "650 nm": 48}, "permittivity_at_633_nm": {"ε1": 4.0, "ε2": 18}, "interband_ε2": {"0.5 eV": 32, "0.75 eV": 33, "1 eV": 22, "1.25 eV": 18, "1.5 eV": 23, "2 eV": 18, "3 eV": 14, "5 eV": 8.9}, "colour_CIELAB": {"L*": 74, "a*": 1, "b*": -2, "C*": 2}, "sunlight_absorbed_by_an_opaque_piece_percent": 49, "daylight_through_a_10_nm_film_percent": 26, "width_of_hyperbolic_range_eV": 0.0, "absorption_of_a_small_sphere_in_water_um2_per_um3": {"400 to 700 nm": 14, "700 to 1350 nm": 5.6}, "mean_interband_ε2_from_800_to_2500_nm": 25}, "ground_state": {"method": "r²SCAN", "program": "dft", "energy_above_hull_meV_per_atom": 0, "magnetic_order": "none"}, "notes_on_the_results": {"notes": ["The free electrons' plasma energy is 2.80 eV (2.8 across c and 2.9 along c). The mean ε₁ first rises through zero at 0.59 eV, but with an ε₂ of 38 that is too damped to count as a plasmon. The lowest zero that is sharp, or has little loss, is the plasmon at 16.77 eV.", "Up to 8 eV, the mean ε₂ of the transitions between bands has a local peak of 24 at 1.6 eV. It is already over 1 at 0.3 eV, the lowest energy that is looked at, so no onset is given. A clear window, in which it stays under 1 just above the plasmon, is looked for only where the plasmon lies under 5 eV.", "At 633 nm, by axis, ε is 5.0 + 24i across c and 2.1 + 8.1i along c. Depending on the polarisation, it reflects 53% across c and 34% along c, a contrast of 19 points.", "The absorption of a small sphere of it in water has no strong, clear peak between 0.5 and 5 eV, but rises to 50 μm² per μm³ by 5 eV. The sphere's plasmon needs ε₁ near −3.5 and a small ε₂.", "From 3.60 eV to 6.28 eV, ε₁ is negative for one polarisation and positive for another, and that is the widest of several such stretches. But to count as hyperbolic it has to be larger in size than ε₂ in both, and no such range is 0.05 eV wide. Within that stretch it comes nearest at 4.68 eV, where ε is −2.3 + 10i across c and 2.3 + 7.7i along c."]}, "run_times": {"this_property": ["r²SCAN single point with independent-particle optics (24 atoms, 162 k-points, 295 bands, k·p interpolation between the k-points): 2.8 min on 4 vCPUs (AMD EPYC)."]}}